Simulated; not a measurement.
{"formula": "CuZn3O(PO4)2", "space_group": "C2/m", "property": "effective masses", "method": {"name": "r²SCAN without spin–orbit coupling or phonons, as the bare bands' conductivity masses, averaged over each edge's carriers at 300 K", "program": "The DFT code and BoltzTraP2 26.3.1", "known_error": "We have no test on magnets or on bands as narrow as its electrons' and holes', whose masses depend strongly on the functional, and whose real carriers often hop as small polarons."}, "notes": ["A carrier's mass is the harmonic mean over directions.", "The distance to the next band is the least at one k-point, among the states within 0.1 eV of the edge.", "The moments are held in their order, which a real crystal may have lost at 300 K. Another order, even of nearly the same energy, can halve or double a heavy mass.", "Values are capped at 50 mₑ. A heavier mass is only rough, and the interpolation's noise can make it far too light.", "The remaining notes are on the crystal's structure and ground state.", "r²SCAN can choose the wrong magnetic order, or give one to a crystal that really has none."], "caution": "Some of these results are doubtful; see the notes after them.", "structure": {"cell": {"a": 9.785, "b": 7.999, "c": 9.714, "beta": 119.28}, "sites": [["Cu", "4g", 0, 0.1893, 0], ["Zn", "4i", 0.1529, 0, 0.6111], ["Zn", "8j", 0.0115, 0.3044, 0.3317], ["P", "4i", 0.2415, 0, 0.3576], ["P", "4i", 0.2981, 0, 0.9989], ["O", "4h", 0, 0.179, 0.5], ["O", "4i", 0.1416, 0, 0.0055], ["O", "4i", 0.2666, 0, 0.8307], ["O", "4i", 0.3118, 0, 0.5431], ["O", "4i", 0.3821, 0, 0.3289], ["O", "8j", 0.1022, 0.3426, 0.9159], ["O", "8j", 0.1477, 0.1594, 0.2891]], "relaxed_in": "r²SCAN", "starting_structure": "a calculated one from the Materials Project"}, "values": {"electron_mass_mₑ": 16, "electron_masses_by_direction_mₑ": {"along b": 6.3, "along a": 39, "normal to the ab plane": "over 50"}, "electron_density_of_states_mass_mₑ": 16, "effective_density_of_conduction_states_at_300_K_per_cm3": 1.7e+21, "distance_to_the_next_conduction_band_of_its_spin_eV": 0.0, "hole_mass_mₑ": 4.7, "hole_masses_by_direction_mₑ": {"along b": 3.1, "at 13° from the normal to the ab plane": 4.5, "at 13° from a": 12}, "hole_density_of_states_mass_mₑ": 4.7, "effective_density_of_valence_states_at_300_K_per_cm3": 2.5e+20, "distance_to_the_next_valence_band_of_its_spin_eV": 0.0}, "ground_state": {"method": "r²SCAN", "program": "dft", "energy_above_hull_meV_per_atom": 36, "magnetic_order": "antiferromagnetic"}, "notes_on_the_results": {"notes": ["Electrons: 6.32 mₑ along b, 38.9 along a and 2500 normal to the ab plane, with a harmonic mean of 16.3. Their density-of-states mass, with all bands and valleys, is 16.4 mₑ. Two bands of one spin meet at the edge.", "The gap of these bands, 1.22 eV, is well under HSE06's, 3.50, but HSE06 can overstate the gaps of such compounds, so either may be the nearer.", "The magnetic cell is twice as large as the crystal's primitive cell. That folds the bands, so the next band can be the same one, brought from another wavevector.", "The remaining notes are on the crystal's structure and ground state.", "Without a U, the gap in r²SCAN of a compound with moments on an open d shell can be several times too narrow."]}, "run_times": {"this_property": ["r²SCAN single point with band energies, 9 runs (60 atoms, 64 k-points, spin-polarised): from 42 s (bands at 2 k-points) to 3.7 min (bands at 160 k-points) on 16 vCPUs (AMD EPYC), summing to 22 min.", "BoltzTraP2, band interpolation and Boltzmann transport (60 atoms, 16 bands, 225 irreducible k-points): 4 s on 4 vCPUs (AMD EPYC).", "Together these used 6.0 vCPU-hours."]}}